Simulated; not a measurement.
{"title": "A matched pair for the selective deposition of Ru: Ru(chd)(CO)₃, with no inhibitor, on Pt(111) and on SiO₂", "precursor": "Ru(chd)(CO)₃ [tricarbonyl(1,3-cyclohexadiene)ruthenium]", "co-reactant": "H₂ [hydrogen]", "series": ["Selective deposition: Ru(chd)(CO)₃ [tricarbonyl(1,3-cyclohexadiene)ruthenium], with no inhibitor, on two surfaces. The first is each member in turn, and the second is amorphous SiO₂ with 4.1 OH per nm²", "Selective deposition: each precursor, with no inhibitor, on two surfaces. The first is bare Pt(111), and the second is amorphous SiO₂ with 4.1 OH per nm²"], "method": "Plane-wave PAW DFT, on periodic slabs. Learned potentials quenched any glass and proposed the poses and paths, and r²SCAN+rVV10 refined the lowest, so it gives the structures, bond lengths and charges. The other functionals' energies are single points on those structures, with hybrids only where the slab has a gap. A lower pose or path may exist, and only a few sorts of first reaction were searched.", "known_errors": "Such calculations failed our test of whether they predict a measured selectivity. A kinetic rule, which we fixed beforehand, turned their energies into a call of growth on one surface, on the other, or with no selectivity. It was right for 22 of 50 published cases (44%), where always saying “no selectivity” is right for 25. Of the 25 selective cases it got 6 and had 3 backwards, and it called 9 of the other 25 selective. Where all the functionals agreed it was right for 19 of 38. On 24 further cases it got 11, as does that same guess. This tests the slabs, the energies and that rule together, and says nothing of any one energy's accuracy. The simpler comparisons of rates that are given here weren't tested themselves, and neither they nor the methods' agreement should be read as a forecast of whether or where a film grows. Each surface is one small, ideal patch, which is taken to stay as it is. A rate is that of the most reactive site that was found, however scarce, so a face with few such sites can seem as reactive as one with many. Steps, grain boundaries, dirt, later reactions, the precursor's decomposition in the gas and the growth of nuclei are left out, so a ratio of first steps' rates isn't a film's selectivity. This method's transition states missed our check against measurements: r²SCAN+rVV10 put 18 of 19, mostly of small molecules on silicon and metals, lower against the gas than experiments do, and was off by 0.38 eV on average (76% of their mean size, or 3.7 decades in a rate at 250 °C), and rev-vdW-DF2 by 0.30 eV (59%). A second check judged r²SCAN+rVV10's mean errors by pass marks that we fixed beforehand. Its measurements are mostly of small molecules, and its desorptions mostly of weakly bound ones, near 200 K. The 55 free-energy barriers to desorption from metals were 22% off, mostly too high, which passes, but is no better than guessing one value for all (rev-vdW-DF2 was 30% off, mostly too low, and misses). Without Au and Ag r²SCAN+rVV10's error is 32%, which would miss. The 31 on bare oxides and graphite were 18% off, which passes (rev-vdW-DF2 was 29% off, and misses). The 20 prefactors of desorption were 1.5 decades off, mostly too high, which only just passes, but is no better than guessing one value for all. The 16 free-energy barriers to a first reaction on metals were 26% off, mostly too low, which misses (rev-vdW-DF2 was 26% off, mostly too low, and misses). The 14 free-energy barriers to a layer's decomposition on metals were 51% off, mostly too high, which misses, and is no better than guessing one value for all (rev-vdW-DF2 was 50% off, and misses). The worst was four times too high, in a perfect layer that left its fragments no free site, and 3 more layers gave no value. The 10 chances that a precursor reacts at a collision were 4.2 decades off, too high in 8, which misses, and is no better than guessing one value for all (rev-vdW-DF2 was 4.0 decades off, too high in 8, and misses). About half of those references are our estimates from the dose that saturates a face, whereas the calculation is for its best site. The 12 chances that H₂ or CH₄ reacts at a collision with a metal were 1.6 decades off, too high in 12, which passes (rev-vdW-DF2 was 1.0 decades off, too high in 10, and passes). The 43 full layers' densities were 27% off, which misses. On metals the outcome was right for 42 of 43 molecules that react on heating, and 18 of 27 that leave whole, which misses. Another 5 of its slowest cases hadn't ended. No rate was checked for a precursor of Mo, Ru or Hf, on a native oxide, or for any precursor on a layer. The SiO₂ slab isn't in its lowest form. The values here count from the slab as it was prepared, unless they say otherwise.", "definitions": "Energies are electronic ones, in eV, with no zero-point term. A binding energy, a top and a reaction energy count from the surface and the molecule apart, and are negative where they lie lower. A reaction's top is its highest saddle, or what stands in for one, and its products may lie higher still. Its barrier is that top above the whole molecule's bound state, as it's given. No barrier was searched between that state and the gas or a path's start, so the desorption barrier is taken as the binding's size. A reaction's values are those of the site where its path was followed, and its product may lie lower at another. A table of the fastest reaction's rates takes each method's own fastest at each temperature. A star marks what is bound to the surface, and ·H a molecule or ligand that has taken up a hydrogen.", "rates": {"about": "Rates are by transition-state theory, from each named method's energies on r²SCAN+rVV10's structures, with a value for each temperature. The spread is the range of the methods' logarithms. rev-vdW-DF2 and optB88-vdW are close kin, so their agreement shows little. Gases are ideal, with their translation, rigid rotation, symmetry number and spin. Calculated vibrations are r²SCAN+rVV10's harmonic ones, of the whole molecule and of the surface's light atoms that it engages. A small imaginary one counts as real, and any under 50 cm⁻¹ is raised to that. Estimated vibrations come from a rule of ours, which turns a gas's rigid motions into soft vibrations and is fitted to calculated ones, so their prefactors are only typical ones. On 919 calculated states, most of them outside that fit, it misses the free energy's thermal part by 12% on average (about 13-fold in a rate at 280 °C), and by far more with bulky ligands, so it's shifted to match a like calculated state where there is one. Where H₂ meets a precursor's fragment, the estimate for a top or an added product is instead the median of the like calculated ones, which misses those by 7% on average. Every site is taken to cover 0.2 nm², to match the calculated one, to ignore its neighbours and to trap each molecule that strikes it while it's empty. Desorption follows from that by detailed balance. “At once” marks a constant over kT/h, about 10¹³ s⁻¹, where this theory fails and no spread is given. A reaction's rate is how fast an unreacted site is converted for good, if that were its only reaction. A product can fall back until its by-product leaves, or until a further step uses it up, which is assumed to take a second. Only the time that a site spends unreacted is counted, so a rate can exceed that step's. A reaction with no barrier, whose product lies below the bound molecule, is taken straight from the gas, with no wait as that molecule, so its rate is an upper limit. An H atom that splits off an arriving molecule on a metal is assumed not to return. The rate includes the wait for a molecule, so it can't exceed the collisions, and methods that all reach that limit may still differ on the barrier. Tunnelling, other conformers and a weakly bound molecule's free gliding are left out, so the spread isn't the whole error. These are single steps on an ideal face, and not rates of growth.", "celsius": [150, 250, 350], "pressures_Pa": {"precursor": 10, "co-reactant": 100}}, "surfaces": {"Pt(111)": {"is": "bare Pt(111)", "work_function_eV": {"r²SCAN+rVV10": 5.82}}, "SiO₂": {"is": "amorphous SiO₂ with 4.1 OH per nm²", "note": "This is one patch of 1.5 nm² of one glass, whose sites differ from each other and from other patches'. It has strained small rings, and hollows about 5 Å deep.", "slab's_band_edges_from_the_vacuum_eV": {"r²SCAN+rVV10": {"highest_filled": -8.15, "lowest_empty": -1.93}, "HSE06-D3(BJ)": {"highest_filled": -9.09, "lowest_empty": -1.75}}}}, "precursor_on_the_clean_surfaces": {"Pt(111)": {"cell": "1.07 nm², 64 atoms before the gas, 3×3 k-points and 570 eV", "doubts": ["Some of these results are doubtful; see the notes after them."], "whole_molecule": {"held_by": "3 bonds between its C and the face's Pt and 3 bonds between its Ru and the face's Pt", "shortest_distances_Å": {"its C to the face's Pt": 1.93, "its Ru to the face's Pt": 2.76}, "its_most_stretched_bond": "Ru–C, by 27%", "bader_charge_of_the_bound_molecule_e": 0.23, "binding_energy_eV": {"r²SCAN+rVV10": -3.21, "rev-vdW-DF2": -2.51, "optB88-vdW": -2.49, "spread": "0.72 eV (22%)"}, "vibrations": "calculated", "desorption": {"log10_prefactor_per_second_at_250_C": 20.1, "log10_rate_constant_per_second": {"r²SCAN+rVV10": [-17.5, -10.3, -5.5], "rev-vdW-DF2": [-9.2, -3.6, 0.2], "optB88-vdW": [-9.0, -3.4, 0.3], "spread": [8.5, 6.9, 5.8]}}}, "fastest_reaction_by_r²SCAN+rVV10_at_250_C": {"equation": "Ru(chd)(CO)₃ → Ru(chd)(CO)₂* + CO*", "doubts": ["Some of these results are doubtful; see the notes after them."], "sort": "scission of its Ru–CO bond", "lengths_at_its_top_Å": {"Ru–C, parting": 2.58}, "bader_charge_of_the_gas's_atoms_at_its_end_e": 0.17, "barrier_eV": {"r²SCAN+rVV10": 0.07, "rev-vdW-DF2": 0.12, "optB88-vdW": 0.12, "spread": "0.05 eV"}, "top_eV": {"r²SCAN+rVV10": -3.14, "rev-vdW-DF2": -2.39, "optB88-vdW": -2.37, "spread": "0.77 eV (25%)"}, "reaction_energy_eV": {"r²SCAN+rVV10": -4.3, "rev-vdW-DF2": -3.6, "optB88-vdW": -3.57, "spread": "0.73 eV (17%)"}, "vibrations": "calculated", "log10_prefactor_per_second_at_250_C": 12.9, "notes_on_the_results": {"doubts": ["An approximate top stands in for its transition state, so its rate is rough.", "Its saddle is DFT's version of a proposed path's top, and wasn't joined to the reactants and the product, so a higher one may lie on the way.", "Its reaction energy is that of a lower form of the product, to which no way was calculated."]}}, "log10_rate_of_the_fastest_reaction_per_site_per_second": {"r²SCAN+rVV10": [4.2, 4.2, 4.1], "rev-vdW-DF2": [4.2, 4.2, 4.1], "optB88-vdW": [4.2, 4.2, 4.1], "spread": [0.0, 0.0, 0.0]}, "other_reactions": [{"equation": "Ru(chd)(CO)₃ → C₉H₇O₃Ru* + H*, by C–H scission", "doubts": ["Some of these results are doubtful; see the notes after them."], "r²SCAN+rVV10": {"top_eV": -2.59, "reaction_energy_eV": -3.61}, "notes_on_the_results": {"doubts": ["In its product's settled form a further bond (Ru–C) is 51% longer than in the gas, and so has all but parted.", "Its reaction energy is that of a lower form of the product, to which no way was calculated."]}}, {"equation": "Ru(chd)(CO)₃ → RuC₉H₈O₃*, with new covalent bonds", "no_result": "DFT followed it, but its top, its product or its rate was unsound, so its values are left out. As calculated it wasn't clearly faster than those that are given, though it might be."}], "notes_on_the_results": {"doubts": ["The bound molecule has a bond far longer than in the gas (Ru–C, by 27%), so it's only loosely called whole.", "The program warned of the electronic state or energy of the bound molecule (unconfirmed nonmagnetic state)."]}}, "SiO₂": {"cell": "1.45 nm², 101 atoms before the gas, 1×1 k-points and 540 eV", "whole_molecule": {"held_by": "2 hydrogen bonds between its O and the face's H", "shortest_distances_Å": {"its O to the face's H": 1.79}, "bader_charge_of_the_bound_molecule_e": 0.03, "binding_energy_eV": {"r²SCAN+rVV10": -0.96, "rev-vdW-DF2": -0.81, "optB88-vdW": -1.17, "HSE06-D3(BJ)": -1.04, "ωB97M-V": -0.96, "spread": "0.36 eV (37%)"}, "vibrations": "calculated", "desorption": {"log10_prefactor_per_second_at_250_C": 19.0, "log10_rate_constant_per_second": {"r²SCAN+rVV10": [8.9, 10.8, 12.1], "rev-vdW-DF2": [10.7, 12.3, "at once"], "optB88-vdW": [6.4, 8.8, 10.4], "HSE06-D3(BJ)": [7.9, 10.1, 11.5], "ωB97M-V": [8.9, 10.8, 12.1], "spread": [4.3, 3.5, null]}}}, "fastest_reaction_by_r²SCAN+rVV10_at_250_C": {"equation": "Ru(chd)(CO)₃ → Ru(chd)(CO)₂* + CO", "doubts": ["Some of these results are doubtful; see the notes after them."], "sort": "loss of its CO to the gas", "lengths_at_its_top_Å": {"Ru–C, parting": 3.04, "Ru–O, forming": 2.7}, "barrier_eV": {"r²SCAN+rVV10": 1.84, "rev-vdW-DF2": 1.8, "optB88-vdW": 1.75, "HSE06-D3(BJ)": 1.83, "ωB97M-V": 1.55, "spread": "0.29 eV (16%)"}, "top_eV": {"r²SCAN+rVV10": 0.87, "rev-vdW-DF2": 0.99, "optB88-vdW": 0.58, "HSE06-D3(BJ)": 0.79, "ωB97M-V": 0.59, "spread": "0.41 eV (47%)"}, "reaction_energy_with_the_by_product_in_the_gas_eV": {"r²SCAN+rVV10": 0.91, "rev-vdW-DF2": 0.96, "optB88-vdW": 0.65, "HSE06-D3(BJ)": 0.76, "ωB97M-V": 0.55, "spread": "0.41 eV (45%)"}, "the_same_with_the_product_settled_to_a_lower_form_which_the_rates_do_not_use_eV": {"r²SCAN+rVV10": 0.72, "rev-vdW-DF2": 0.78, "optB88-vdW": 0.41, "HSE06-D3(BJ)": 0.58, "ωB97M-V": 0.39, "spread": "0.39 eV (54%)"}, "desorption_barrier_of_the_by_product_eV": {"r²SCAN+rVV10": 0.13, "rev-vdW-DF2": 0.11, "optB88-vdW": 0.16, "HSE06-D3(BJ)": 0.14, "ωB97M-V": 0.12, "spread": "0.05 eV (38%)"}, "vibrations": "calculated and estimated", "log10_prefactor_per_second_at_250_C": 14.9, "notes_on_the_results": {"doubts": ["Another proposed path, which might be lower, came to nothing in DFT."]}}, "log10_rate_of_the_fastest_reaction_per_site_per_second": {"r²SCAN+rVV10": [-8.2, -9.3, -7.9], "rev-vdW-DF2": [-10.3, -10.4, -8.8], "optB88-vdW": [-5.8, -6.6, -5.6], "HSE06-D3(BJ)": [-9.1, -8.5, -7.2], "ωB97M-V": [-7.9, -6.6, -5.6], "spread": [4.5, 3.8, 3.2]}, "other_reactions": [{"equation": "O–H* + Ru(chd)(CO)₃ → O–Ru(CO)₃(chd·H)*", "doubts": ["Its top is the highest structure on the lowest way through all that DFT's search calculated, and may be no true saddle."], "r²SCAN+rVV10": {"top_eV": -0.08, "reaction_energy_eV": -0.69}, "notes_on_the_results": {"doubts": ["At 250 °C its product mostly falls back."]}}]}}, "co_reactant_on_the_clean_surface": {"Pt(111)": {"cell": "1.07 nm², 64 atoms before the gas, 3×3 k-points and 570 eV", "doubts": ["Some of these results are doubtful; see the notes after them."], "whole_molecule": {"held_by": "no bond or hydrogen bond, going by distances", "shortest_distances_Å": {"its H to the face's Pt": 2.55}, "bader_charge_of_the_bound_molecule_e": -0.01, "binding_energy_eV": {"r²SCAN+rVV10": -0.08, "rev-vdW-DF2": -0.05, "optB88-vdW": -0.07, "spread": "0.03 eV"}, "vibrations": "calculated", "desorption": {"log10_prefactor_per_second_at_250_C": 11.1, "log10_rate_constant_per_second": {"r²SCAN+rVV10": [11.1, 11.1, 11.1], "rev-vdW-DF2": [11.4, 11.4, 11.3], "optB88-vdW": [11.2, 11.2, 11.2], "spread": [0.3, 0.3, 0.2]}}}, "fastest_reaction_by_r²SCAN+rVV10_at_250_C": {"equation": "H₂ → H* + H* (one of its paths)", "doubts": ["Some of these results are doubtful; see the notes after them."], "sort": "a reaction in which its H–H bond parts", "bader_charge_of_the_gas's_atoms_at_its_end_e": -0.01, "reaction_energy_eV": {"r²SCAN+rVV10": -1.05, "rev-vdW-DF2": -0.78, "optB88-vdW": -0.69, "spread": "0.36 eV (34%)"}, "vibrations": "calculated", "notes_on_the_results": {"doubts": ["No barrier was found on the path to its product. By r²SCAN+rVV10 at 250 °C its H could return within a second, so its rate holds only if that H is carried off."]}}, "log10_rate_of_the_fastest_reaction_per_site_per_second": {"r²SCAN+rVV10": [6.3, 6.2, 6.2], "rev-vdW-DF2": [6.3, 6.2, 6.2], "optB88-vdW": [6.3, 6.2, 6.2], "spread": [0.0, 0.0, 0.0]}, "other_reactions": [{"equation": "H₂ → H* + H* (one of its paths)", "doubts": ["Some of these results are doubtful; see the notes after them."], "r²SCAN+rVV10": {"top_eV": -0.06, "reaction_energy_eV": -1.05}, "notes_on_the_results": {"doubts": ["Its saddle is very loose, or another motion's."]}}], "notes_on_the_results": {"doubts": ["The program warned of the electronic state or energy of the bound molecule (unconfirmed nonmagnetic state)."]}}}, "co_reactant_on_what_the_precursor_leaves_at_250_C": {"SiO₂": {"the_fragment": "It's the product of Ru(chd)(CO)₃ → Ru(chd)(CO)₂* + CO. The fragment is taken as given. By r²SCAN+rVV10 at 250 °C and 10 Pa it forms at 10^-9.3 s⁻¹ for each site. That first reaction has doubts of its own. An atom that is called the face's may be the fragment's.", "cell": "1.45 nm², 120 atoms before the gas, 1×1 k-points and 540 eV", "whole_molecule": {"held_by": "no bond or hydrogen bond, going by distances", "shortest_distances_Å": {"its H to the face's H": 2.26}, "bader_charge_of_the_bound_molecule_e": 0.0, "binding_energy_eV": {"r²SCAN+rVV10": -0.07, "rev-vdW-DF2": -0.02, "optB88-vdW": -0.06, "HSE06-D3(BJ)": -0.05, "spread": "0.05 eV"}, "vibrations": "calculated", "desorption": {"log10_rate_constant_per_second": {"r²SCAN+rVV10": ["at once", "at once", "at once"], "rev-vdW-DF2": ["at once", "at once", "at once"], "optB88-vdW": ["at once", "at once", "at once"], "HSE06-D3(BJ)": ["at once", "at once", "at once"]}}}, "fastest_reaction_by_r²SCAN+rVV10_at_250_C": {"equation": "Ru(chd)(CO)₂* + H₂ → Ru(chd)(CO)₂(H₂), which leaves the face", "doubts": ["Its top is the highest structure on the lowest way through all that DFT's search calculated, and may be no true saddle.", "Some of these results are doubtful; see the notes after them."], "sort": "displacement of the whole fragment from the face", "lengths_at_its_top_Å": {"Ru–O, parting": 2.81, "Ru–H, forming": 4.27}, "barrier_eV": {"r²SCAN+rVV10": 0.12, "rev-vdW-DF2": 0.05, "optB88-vdW": 0.05, "HSE06-D3(BJ)": 0.09, "spread": "0.07 eV (58%)"}, "top_eV": {"r²SCAN+rVV10": 0.05, "rev-vdW-DF2": 0.02, "optB88-vdW": -0.01, "HSE06-D3(BJ)": 0.04, "ωB97M-V": 0.11, "spread": "0.12 eV"}, "reaction_energy_with_the_by_product_in_the_gas_eV": {"r²SCAN+rVV10": 0.48, "rev-vdW-DF2": 0.43, "optB88-vdW": 0.81, "HSE06-D3(BJ)": 0.48, "ωB97M-V": 0.46, "spread": "0.38 eV (79%)"}, "desorption_barrier_of_the_by_product_eV": {"r²SCAN+rVV10": 1.04, "rev-vdW-DF2": 0.93, "optB88-vdW": 1.27, "HSE06-D3(BJ)": 1.14, "ωB97M-V": 1.02, "spread": "0.34 eV (33%)"}, "vibrations": "calculated and estimated", "log10_prefactor_per_second_at_250_C": 13.3, "notes_on_the_results": {"doubts": ["An approximate top stands in for its transition state, so its rate is rough.", "Its top has no imaginary vibration among the atoms that were moved, so it's very flat, or needs more of the face to move."]}}, "log10_rate_of_the_fastest_reaction_per_site_per_second": {"r²SCAN+rVV10": [3.3, 3.9, 4.2], "rev-vdW-DF2": [3.7, 4.2, 4.5], "optB88-vdW": [-0.7, 1.1, 2.3], "HSE06-D3(BJ)": [3.4, 3.9, 4.3], "spread": [4.4, 3.1, 2.2]}, "other_reactions": [{"equation": "Ru(chd)(CO)₂* + H₂ → RuH(CO)₂(chd·H)*, and then RuC₈H₁₀O₂ leaves to the gas", "doubts": ["Its top is the highest structure on the lowest way through all that DFT's search calculated, and may be no true saddle.", "Some of these results are doubtful; see the notes after them."], "r²SCAN+rVV10": {"top_eV": 0.05, "reaction_energy_with_the_by_product_in_the_gas_eV": 0.32}, "notes_on_the_results": {"doubts": ["A stretch of that way, between two like minima, has no located saddle, and a higher one may lie there.", "Its top has no imaginary vibration among the atoms that were moved, so it's very flat, or needs more of the face to move.", "Its by-product was taken away and the rest relaxed. A short scan of any bond that held it met nothing harder than the reaction itself, but no saddle was searched for, so the rate is an upper limit."]}}, {"equation": "Ru(chd)(CO)₂* + H₂ → Ru(chd)(CO)(H₂)* + CO", "doubts": ["Its top is the highest structure on the lowest way through all that DFT's search calculated, and may be no true saddle."], "r²SCAN+rVV10": {"top_eV": 1.33, "reaction_energy_with_the_by_product_in_the_gas_eV": 1.51}, "notes_on_the_results": {"doubts": ["At its path's end the fragment's metal has lost its last bond to the face, which the equation doesn't show."]}}]}}, "comparison": {"about": "These are calculated steps on ideal slabs, and no forecast of whether or where a film grows, even where the methods agree. A rule that we built on such steps called 22 of 50 published cases of selective deposition rightly (44%), where always saying “no selectivity” gets 25. What follows comes from the same states as the rates above. The precursor's uptake is how often an empty site gains it for at least a second. Where the bound molecule stays that long, every collision is assumed to count, less any that a calculated saddle before that state turns back. Otherwise it's the collisions times the chance of its likeliest reaction that leaves its central atom there. It has a range where a product can fall back or carry that atom off, or where the whole molecule, if it ignored its neighbours, would fill most sites but leaves within a second, as the further step that uses that state up takes a second or no time. Where r²SCAN+rVV10 has a by-product leave within that second, its calculated exit is the further step, and gives no range.", "log10_of_the_precursor's_uptake_on_Pt(111)_over_that_on_SiO₂": {"r²SCAN+rVV10": ["4.6 to 12.4", "4.8 to 13.5", "4.9 to 12.0"], "rev-vdW-DF2": ["5.1 to 14.5", "5.2 to 14.6", "5.3 to 12.9"], "optB88-vdW": ["1.5 to 10.0", "2.3 to 10.7", "2.8 to 9.7"], "spread": [4.5, 3.9, 3.2]}, "at_250_C": "By r²SCAN+rVV10, on Pt(111) the precursor binds by 3.2 eV and stays, and is assumed to be taken up at every collision, which is an upper limit, as any barrier on its way in is left out. On Pt(111) its bound state already has a bond far longer than in the gas, and so is partly reacted. On SiO₂ the precursor is taken up by reacting (Ru(chd)(CO)₃ → Ru(chd)(CO)₂* + CO), at about 10^-9 s⁻¹, or at very roughly 10^-1 s⁻¹ if the product of another path (O–H* + Ru(chd)(CO)₃ → O–Ru(CO)₃(chd·H)*), which can fall back, is used up at once. On SiO₂ that reaction may have an easier way than the one that is given, so the rate may be too low. Its calculated uptake is at least tenfold faster on Pt(111) by all 3 methods."}, "run_times": {"about": "Measured hours of all the calculations that this pair draws on, most of which other records share. A card is a GPU.", "programs": ["dft", "dft", "PET-MAD-S 1.6.0", "dft-python", "simple-dftd3 1.7"], "r²SCAN+rVV10": {"core_hours": 1497.97}, "rev-vdW-DF2": {"core_hours": 86.74}, "optB88-vdW": {"core_hours": 76.87}, "HSE06-D3(BJ)": {"core_hours": 37.26, "card_hours": 0.05}, "ωB97M-V": {"core_hours": 113.92, "card_hours": 0.11}, "searches, and other runs": {"core_hours": 319.08, "card_hours": 0.19}}}